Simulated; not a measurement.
{"formula": "Hf2TiPd4Sb4", "space_group": "I-42m", "property": "electronic permittivity and Born charges", "method": {"name": "HSE06 perturbation theory, with the ions held, on the structure from r²SCAN", "program": "dft", "known_error": "In our tests of HSE06 on 19 crystals without moments, the electronic permittivity was typically 2% from the measured one, and at worst 35% too low."}, "notes": ["The structure's stability wasn't tested in HSE06.", "The values leave out spin–orbit coupling."], "caution": "Some of these results are doubtful; see the notes after them.", "structure": {"cell": {"a": 6.278, "c": 12.354}, "sites": [["Hf", "4d", 0, 0.5, 0.25], ["Ti", "2a", 0, 0, 0], ["Pd", "8i", 0.2343, 0.2343, 0.1268], ["Sb", "4c", 0, 0.5, 0], ["Sb", "4e", 0, 0, 0.2635]], "relaxed_in": "r²SCAN", "starting_structure": "a calculated one from the Open Quantum Materials Database"}, "values": {"electronic_permittivity": null, "refractive_index": null, "principal_refractive_indices": null, "birefringence": null, "reflectance_below_the_gap": null, "electronic_polarisability_Å3_per_formula_unit": null, "electronic_permittivity_tensor": null, "born_charges_e": null}, "ground_state": {"method": "r²SCAN", "program": "dft", "energy_above_hull_meV_per_atom": 4, "magnetic_order": "none"}, "notes_on_the_results": {"notes": ["Those differ slightly, which adds to the error of any difference between the runs, and can by itself fail a check.", "The numbers that follow are only as calculated, and are too unsure to count as results. The response to a field didn't converge with the k-points of our usual mesh, and no finer one was run.", "Electronic permittivity ε∞, with the ions held: 16.32 in the plane of a and b and 15.48 along c, with a mean of 16.04. Well below the gap and above the vibrations, the mean gives a refractive index of 4.005, and the birefringence is 0.105, with the lower index for a field along c.", "Born charges in e, as means over directions: Hf +2.97, Ti +2.82 (principal values +2.10, +3.18 and +3.18), Pd −2.88 (principal values −3.13, −3.00 and −2.51), Sb1 +0.57 (principal values +0.18, +0.39 and +1.12), Sb2 +0.83 (principal values +0.44, +0.79 and +1.26).", "Where the gap without exact exchange is narrow or closed, as it is here, HSE06's electronic permittivity can be far off.", "The remaining notes are on the crystal's structure and ground state.", "Without spin–orbit coupling, a narrow gap in r²SCAN of a compound of Sb, Te, Hg or Tl can be too wide as well as too narrow."]}, "run_times": {"this_property": ["HSE06 single point (11 atoms, 32 k-points): 21 s on 16 vCPUs (AMD EPYC).", "HSE06 DFPT permittivity and Born charges with their ground state (11 atoms, 32 k-points): 19 min on 16 vCPUs (Intel Xeon).", "r²SCAN DFPT permittivity and Born charges with their ground state (11 atoms, 32 k-points): 8.1 min on 4 vCPUs (Intel Xeon).", "r²SCAN DFPT permittivity and Born charges with their ground state (11 atoms, 5×5×5 k-mesh, further k-points of its own for the field's response): 93 s on 16 vCPUs (Intel Xeon).", "Together these used 6.2 vCPU-hours."]}}